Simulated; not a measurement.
{"formula": "LiBr", "space_group": "Fm-3m", "property": "the gap in a hybrid made for molecules, with unscreened exchange at long range", "method": {"name": "a long-range corrected hybrid, starting from the crystal as relaxed in r²SCAN", "program": "dft", "settings": {"hybrid": "CAM-B3LYP"}, "run_in": "CAM-B3LYP", "as_run": ["The DFT code calculated the crystal as relaxed in r²SCAN, with no atom moved, in CAM-B3LYP, which has 19% exact exchange at short range and 65% at long range, with parameters fitted to molecules."], "in_general": "CAM-B3LYP (Yanai et al., 2004) and LC-ωPBE (Vydrov and Scuseria, 2006) lack a crystal's screening. Spin–orbit coupling and zero-point motion are left out. Allowing for those, in our tests CAM-B3LYP's gaps were 1 to 3 eV too wide in semiconductors and main-group oxides, and LC-ωPBE's 4 to 5, reaching 5 and 7 with partly filled d shells. CAM-B3LYP was within about 1 eV in alkali halides and alkaline-earth fluorides. The DFT code gives the levels and the moments. Our own scripts find the band edges, taking levels between the k-mesh's points from a like hybrid of shorter range."}, "notes": ["The DFT code calculated the crystal as relaxed in r²SCAN, with no atom moved, in CAM-B3LYP, which has 19% exact exchange at short range and 65% at long range, with parameters fitted to molecules."], "values": {"band_gap_by_CAM-B3LYP_in_eV": 9.17}, "structure": {"cell": {"a": 5.481}, "sites": [["Li", "4a", 0, 0, 0], ["Br", "4b", 0.5, 0.5, 0.5]], "relaxed_in": "r²SCAN", "starting_structure": "a measured one from the Crystallography Open Database"}, "notes_on_the_results": {"notes": ["Band gap (CAM-B3LYP): 9.17 eV, direct, at Γ. The valence bands are as high at a point near k = (0.13, 0.13, 0), to within 0.01 eV. r²SCAN's own gap is 5.87 eV, and direct. Here k is in the reciprocal axes of the conventional cell."]}, "run_times": {"this_calculation": ["CAM-B3LYP single point (2 atoms, 5×5×5 k-mesh): 2 s on 16 vCPUs (Intel Xeon).", "The DFT code, double-range-separated hybrid single point with band energies (2 atoms, 5×5×5 k-mesh, bands at 2 k-points): 5 s on 16 vCPUs (Intel Xeon).", "Together these used 1.9 vCPU-minutes."]}}